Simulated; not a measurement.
{"formula": "CaMg2Al9", "space_group": "R-3m", "property": "electric field gradients and quadrupole couplings", "method": {"name": "r²SCAN", "program": "dft", "known_error": "In our tests on 74 crystals, 83 quadrupole couplings of various elements lay typically 10% from the measured ones, and within 25% four times in five, though small ones can be far off."}, "notes": ["The gradients are for atoms at rest. Vzz is the tensor's principal value of largest size. A coupling is the size of eQVzz/h, for the isotope's tabulated quadrupole moment Q (Stone, IAEA, INDC(NDS)-0833, 2021). A site's number counts its element's sites in the structure's order."], "caution": "Some of these results are doubtful; see the notes after them.", "structure": {"cell": {"a": 5.476, "c": 26.315}, "sites": [["Ca", "3a", 0, 0, 0], ["Mg", "6c", 0, 0, 0.1449], ["Al", "3b", 0, 0, 0.5], ["Al", "6c", 0, 0, 0.3347], ["Al", "18h", 0.1643, 0.8357, 0.2487]], "relaxed_in": "r²SCAN", "starting_structure": "a calculated one from the Alexandria database"}, "values": {"sites": {"Ca": {"Vzz_1e21_V_per_m2": 1.3, "asymmetry": 0.0, "isotope": "43Ca", "quadrupole_coupling_size_MHz": 1.28, "highest_NQR_line_MHz": 0.274}, "Mg": {"Vzz_1e21_V_per_m2": 0.09, "asymmetry": 0.0, "isotope": "25Mg", "quadrupole_coupling_size_MHz": 0.421, "highest_NQR_line_MHz": 0.126}, "Al1": {"Vzz_1e21_V_per_m2": -1.12, "asymmetry": 0.0, "Vzz_axis": "along c", "isotope": "27Al", "quadrupole_coupling_size_MHz": 3.97, "highest_NQR_line_MHz": 1.19}, "Al2": {"Vzz_1e21_V_per_m2": -0.95, "asymmetry": 0.0, "Vzz_axis": "along c", "isotope": "27Al", "quadrupole_coupling_size_MHz": 3.37, "highest_NQR_line_MHz": 1.01}, "Al3": {"Vzz_1e21_V_per_m2": -0.47, "asymmetry": 0.14, "Vzz_axis": "at 47° to its shortest bond (to Al)", "isotope": "27Al", "quadrupole_coupling_size_MHz": 1.65, "highest_NQR_line_MHz": 0.495}}}, "ground_state": {"method": "r²SCAN", "program": "dft", "energy_above_hull_meV_per_atom": 29, "magnetic_order": "none"}, "notes_on_the_results": {"notes": ["At Al2, a coarser mesh of k-points changes the gradient by 6%.", "At Al3, a coarser mesh of k-points changes the gradient by 5%.", "By Löwdin's projections, Al1's p orbital along the axis of Vzz holds 0.74 electrons, and the two across it 0.92 each on average; Al2's p orbital along the axis of Vzz holds 0.68 electrons, and the two across it 0.72 each on average; Al3's p orbital along the axis of Vzz holds 0.70 electrons, and the two across it 0.85 each on average. These counts move charge from anions to cations, so they compare only between sites with like neighbours, and to about 0.03 electron. In our tests an imbalance of under 0.2 electron followed the gradient poorly.", "At Ca and Mg, a coarser mesh of k-points may change the gradient by up to a quarter, or by 0.04 × 10²¹ V/m² where it is small."]}, "run_times": {"this_property": ["r²SCAN single point with electric field gradients (12 atoms, 864 k-points): 5 s on 16 vCPUs (AMD EPYC).", "r²SCAN single point with electric field gradients (12 atoms, 500 k-points): 9 s on 4 vCPUs (AMD EPYC).", "r²SCAN single point (12 atoms, 500 k-points): 12 s on 4 vCPUs (AMD EPYC).", "Together these used 2.7 vCPU-minutes."]}}